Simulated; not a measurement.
{"formula": "Ba6MgIn5", "space_group": "Cmmm", "property": "orbital make-up of the electronic states", "method": {"name": "r²SCAN, with Löwdin's projections of the states", "program": "our DFT code", "known_error": "In our tests on 61 crystals, our DFT code and VASP agreed within 0.05 eV on a centre and 1 point on a share nine times in ten, but another choice of orbitals often changes a share by 10 to 60% of itself, and typically moves a centre by 0.1 eV, or by 0.3 for an early metal's d and 0.7 for a metal's p."}, "notes": ["Our DFT code projects the states on free atoms' orbitals, made orthogonal by Löwdin's method, and our own script averages over energy, so counts and shares are approximate."], "caution": "Some of these results are doubtful; see the notes after them.", "values": {"filled_shells": null, "shares_at_the_fermi_level_percent": null}, "structure": {"cell": {"a": 6.065, "b": 18.212, "c": 8.572}, "sites": [["Ba", "4k", 0, 0, 0.2554], ["Ba", "8n", 0, 0.3306, 0.251], ["Mg", "2b", 0.5, 0, 0], ["In", "2c", 0.5, 0, 0.5], ["In", "4i", 0, 0.161, 0], ["In", "4j", 0, 0.1649, 0.5]], "relaxed_in": "r²SCAN", "starting_structure": "a calculated one from the Alexandria database"}, "ground_state": {"method": "r²SCAN", "program": "our DFT code", "energy_above_hull_meV_per_atom": 61, "magnetic_order": "antiferromagnetic"}, "notes_on_the_results": {"notes": ["A run for this analysis departs from the ground state's: a moment differs by 0.35 μB. So one of the two isn't converged, or they are in different states. For that reason its figures, which follow, don't count as the crystal's values. Filled states per atom, of the shells that this analysis covers, with their centre, and in brackets their mean energies around the 10% and the 90% mark: Ba 5p, 6.0 electrons at −14.07 eV (−14.35 to −13.87); In 5s, 1.7 electrons at −4.96 eV (−5.59 to −3.71); In 5p, 2.7 electrons at −0.92 eV (−4.18 to −0.19). Energies are from the Fermi level, and states are counted down to −17 eV. A shell may have gaps between its marks, and a little weight in a distant band can pull either one far out.", "A run for this analysis departs from the ground state's: a moment differs by 0.35 μB. So one of the two isn't converged, or they are in different states. For that reason its figures, which follow, don't count as the crystal's values. States at the Fermi level, per eV and per atom of each element: Ba 5d 0.384, In 5s 0.030 and In 5p 0.693. So the states there are 36% Ba 5d, 2% In 5s, 54% In 5p and 8% in other orbitals. The d shell of Ba is wide enough to take in part of its neighbours' states, so its share can be too high. All the states, of both spins, per eV and atom: 0.537 at the Fermi level. Below it they average 0.808 over 0.3 eV and 0.862 over 1.5 eV, and above it 0.743 and 0.663. Within 1.5 eV of the Fermi level, and averaged over about 0.1 eV, that density is highest (1.25) at the upper end of that range. It is lowest (0.39) at the lower end of that range.", "The remaining notes are on the crystal's structure and ground state.", "Only some starts reach its moments, and DFT often gives such a metal moments that the real one lacks, so this one's may not be real."]}, "run_times": {"this_property": ["Our DFT code, r²SCAN single point with density of states, 8 runs (24 atoms, 352-point k-mesh for the density of states, spin-polarised): from 11 min to 15 min (both of those: 189 k-points) on 16 vCPUs (AMD EPYC), summing to 1.7 h.", "Of these, the runs added for the analysis of the shells (methods run: r²SCAN) used 13 vCPU-hours.", "Of these, the runs added for the analysis of the Fermi level (methods run: r²SCAN) used 14 vCPU-hours.", "A calculation may also rest on runs that weren't added for it."]}}